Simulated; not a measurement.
{"reaction": "Zn(allyl)Cl → ZnCl + allyl", "what": "Loss of allyl from (allyl)chlorozinc as a radical, in the gas", "ligands": {"allyl": "allyl"}, "about": "Each species is calculated as one uncharged molecule in vacuum, in its lowest form found, whatever its form in a real solid, liquid or vapour. Molecules are chosen to fill series, and some have never been made.", "series": ["Loss of X from ZnClX as a radical, in the gas", "Loss of allyl from Zn(allyl)Z as a radical, in the gas"], "method": {"program": "The DFT code, in Gaussian basis sets, with all electrons and scalar relativity (X2C).", "structures": "Shapes, conformers and spins were searched with the learned potential OrbMol-v2. The lowest few of each spin were then relaxed in PBE0-D3(BJ), which also gave the harmonic vibrations. That used x2c-TZVPPall on C and H, and the energies' basis on other atoms.", "energies": "Single points on those structures, each with a search for lower electronic states, in x2c-TZVPPall (quadruple zeta from K on) with added diffuse functions, and with no counterpoise correction. Open shells are unrestricted, and so is a singlet where that lowers it. Each species has the spin that is lowest in ωB97M-V, which is the main method. ωB97M(2) is a double hybrid.", "CCSD(T)": "On restricted Hartree–Fock orbitals, in x2c-TZVPPall, plus MP2's change on going to x2c-QZVPPall with added diffuse functions. Hf to Hg instead have cc-pwCVTZ-PP and cc-pwCVQZ-PP, with core potentials. The valence is correlated, with any shells just under it, and the rest is frozen. It isn't extrapolated to a complete basis. Where CCSD(T)'s reference wasn't Hartree–Fock's lowest determinant, both runs of MP2 kept that reference, by maximum overlap. ", "thermal_terms": "An ideal gas at 1 bar, of rigid rotors with PBE0-D3(BJ)'s unscaled harmonic vibrations. The entropy of modes under about 100 cm⁻¹ is damped by Grimme's formula. Only one conformer counts, so entropies and free energies of floppy molecules are rough. All the methods share these terms, and the spin–orbit shift.", "charges_and_bond_orders": "Intrinsic charges and spin populations come from the DFT code's own form of intrinsic atomic orbitals, and bond orders are Wiberg–Mayer indices in similar orbitals.", "spin_orbit_coupling": "Only degenerate radicals' first-order lowering is counted, from their PBE0 orbitals, or for a free atom from the DFT code's built-in PBE atom."}, "check_against_measurements": "This reaction counts as unchecked, as the check had too few cases like it. On 36 measured main-group bond enthalpies (nearly all to H, halogens or alkyls, and none of them to Ga or In), ωB97M-V is off by a mean of 10 kJ/mol (3.1%), and passes the marks that were set beforehand.", "check_of_the_search": "Of 139 random reactions that were searched again, with 2.5 times the effort and other random starts, 0 of 263 species and 2 of 32 saddles came out over 4 kJ/mol lower. The largest fall in a barrier was 41 kJ/mol (13%). The reaction enthalpies moved by a mean of 0.1 kJ/mol (0.04%). That leaves out 1 whose repeat hadn't ended.", "doubts": ["Some of these results are doubtful; see the notes after them."], "products_less_reactants": {"enthalpy_at_298_K_kJ_per_mol": {"ωB97M-V": 241.7, "PBE0-D3(BJ)": 228.1, "r²SCAN-D4": 217.4, "ωB97M(2)": 248.2, "CCSD(T)": 258.9}, "agreement": "The 5 values agree on its sign. They span 42 kJ/mol, or 17% of ωB97M-V's.", "its_parts_kJ_per_mol": {"ωB97M-V electronic energy": 250.5, "spin–orbit shift": 0.0, "PBE0-D3(BJ) zero-point energy": -10.5, "heating to 298 K": 1.6}, "PBE0-D3(BJ)_entropy_at_298_K_J_per_mol_K": 146, "ωB97M-V_Gibbs_energy_at_1_bar_kJ_per_mol": {"298 K": 198, "500 K": 167, "700 K": 136}, "D3(BJ)_dispersion's_part_of_PBE0's_value_kJ_per_mol": 6.4}, "the_broken_bond_in_PBE0-D3(BJ)": {"ligand": "allyl", "binds": "by 1 of its 3 possible donor atoms", "distances_Å": {"Zn–C": [1.932, 2.821, 3.745]}, "sum_of_those_bonds'_orders": 0.66, "relaxed_force_constant_N_per_m": 218, "ligand's_intrinsic_charge_e": -0.51, "ligand's_Bader_charge_e": -0.33, "electronic_energy_to_part_the_unrelaxed_fragments_kJ_per_mol": 299, "their_relaxation_afterwards_kJ_per_mol": {"the rest": -2, "the ligand": -60}}, "ceilings_on_the_rate": {"method": "A rough ceiling, as no path was searched: the equilibrium constant, times the rate at which the two products would rejoin if every collision of hard spheres 5 Å across did so, and at most kT/h. A barrier to rejoining, a change of spin or the need to line up makes the real rate lower, perhaps by powers of ten. It's the forward rate alone, in the high-pressure limit, so a small molecule at a reactor's pressure can be far slower, and a surface far faster. The rates aren't checked against measurements, and an error of 10 kJ/mol changes one 8-fold at 300 °C. The methods share their entropies, whose error can be tenfold too, and isn't in the spread.", "200 °C": {"log10_of_the_rate_per_s": {"ωB97M-V": -9.0, "PBE0-D3(BJ)": -7.5, "r²SCAN-D4": -6.3, "ωB97M(2)": -9.8, "CCSD(T)": -10.9}, "spread_across_methods_in_powers_of_ten": 4.6, "in_ωB97M-V": {"set_by": "the products' parting", "ΔH_kJ_per_mol": 241, "log10_of_the_prefactor_of_exp(−ΔH/RT)_per_s": 17.6}}, "300 °C": {"log10_of_the_rate_per_s": {"ωB97M-V": -4.4, "PBE0-D3(BJ)": -3.1, "r²SCAN-D4": -2.1, "ωB97M(2)": -5.0, "CCSD(T)": -5.9}, "spread_across_methods_in_powers_of_ten": 3.8, "in_ωB97M-V": {"set_by": "the products' parting", "ΔH_kJ_per_mol": 240, "log10_of_the_prefactor_of_exp(−ΔH/RT)_per_s": 17.5}}, "400 °C": {"log10_of_the_rate_per_s": {"ωB97M-V": -1.1, "PBE0-D3(BJ)": 0.0, "r²SCAN-D4": 0.8, "ωB97M(2)": -1.6, "CCSD(T)": -2.4}, "spread_across_methods_in_powers_of_ten": 3.2, "in_ωB97M-V": {"set_by": "the products' parting", "ΔH_kJ_per_mol": 240, "log10_of_the_prefactor_of_exp(−ΔH/RT)_per_s": 17.5}}}, "species": [{"species": "Zn(allyl)Cl", "name": "(allyl)chlorozinc", "formula": "C3H5ClZn", "spin": "singlet", "starts_relaxed": {"by the learned potential": 32, "by DFT, until clearly higher": 2}, "in_PBE0-D3(BJ)": {"bonds_to_the_centre": [{"ligand": "allyl", "count": 1, "binds": "by 1 of its 3 possible donor atoms", "distances_Å": {"Zn–C": [1.932, 2.821, 3.745]}, "sum_of_those_bonds'_orders": 0.66, "relaxed_force_constant_N_per_m": 218, "ligand's_intrinsic_charge_e": -0.51}, {"ligand": "Cl", "count": 1, "distances_Å": {"Zn–Cl": 2.091}, "bond_order": 0.43, "relaxed_force_constant_N_per_m": 243, "ligand's_intrinsic_charge_e": -0.72}], "angles_degrees": {"Cl–Zn–allyl": [179]}, "centre's_charge_e": {"intrinsic": 1.23, "Bader": 0.93}, "dipole_moment_D": 2.25, "highest_filled_level_eV": -6.99, "orbital_gap_eV": 6.1, "zero_point_energy_kJ_per_mol": 186.5, "entropy_at_298_K_J_per_mol_K": 356, "strongest_harmonic_infrared_bands_[cm⁻¹,km/mol]": [[411, 33], [547, 44], [926, 49], [1214, 18], [1704, 36]], "atoms_Å": "Zn 0.000 0.000 0.000; C 1.196 1.234 -0.882; C 1.898 0.568 -2.008; C 1.619 0.724 -3.298; H 0.597 2.080 -1.226; H 1.899 1.598 -0.129; H 2.701 -0.113 -1.734; H 0.831 1.390 -3.632; H 2.171 0.190 -4.061; Cl -1.304 -1.355 0.914"}}, {"species": "ZnCl", "name": "zinc monochloride", "formula": "ClZn", "spin": "doublet", "⟨S²⟩_in_ωB97M-V": 0.753, "starts_relaxed": {"by the learned potential": 8, "by DFT, until clearly higher": 1}, "in_PBE0-D3(BJ)": {"bonds_to_the_centre": [{"ligand": "Cl", "count": 1, "distances_Å": {"Zn–Cl": 2.141}, "bond_order": 0.5, "relaxed_force_constant_N_per_m": 191, "ligand's_intrinsic_charge_e": -0.76}], "centre's_charge_e": {"intrinsic": 0.76, "Bader": 0.58}, "centre's_intrinsic_spin_population": 0.76, "dipole_moment_D": 2.68, "highest_filled_level_eV": -6.67, "orbital_gap_eV": 3.07, "zero_point_energy_kJ_per_mol": 2.2, "entropy_at_298_K_J_per_mol_K": 244, "strongest_harmonic_infrared_bands_[cm⁻¹,km/mol]": [[376, 42]], "atoms_Å": "Zn 0.000 0.000 0.000; Cl 0.016 0.738 2.009"}}, {"species": "allyl", "name": "allyl radical", "formula": "C3H5", "smiles": "[CH2]C=C", "spin": "doublet", "⟨S²⟩_in_ωB97M-V": 0.783}], "notes_on_the_results": {"doubts": ["The DFT code warned of allyl in CCSD(T) (reference not lowest), so that method's value is less sure."]}, "run_times": ["search over shapes, conformers and spins, with the learned potential OrbMol-v2, 3 runs (2 to 10 atoms): 15 to 52 s each on 4 vCPUs (AMD EPYC).", "PBE0-D3(BJ) relaxations and vibrations, in the DFT code, 3 runs (2 to 10 atoms): 14 to 148 s each on 4 vCPUs (AMD EPYC).", "single points in four functionals, with PBE0's charges and bond orders, in the DFT code, 3 runs (2 to 10 atoms): 10 to 107 s each on 4 vCPUs (AMD EPYC).", "CCSD(T) in a triple-zeta basis, and MP2 in a quadruple-zeta one, in the DFT code (10 atoms): 63 s on 16 vCPUs (AMD EPYC).", "CCSD(T) in a triple-zeta basis, and MP2 in a quadruple-zeta one, in the DFT code (2 atoms): 9 s on 4 vCPUs (AMD EPYC).", "CCSD(T) in a triple-zeta basis, and MP2 in a quadruple-zeta one, in the DFT code, 2 runs (8 atoms): 27 to 34 s each on 8 vCPUs (AMD EPYC).", "PBE0-D3(BJ) single points of the two unrelaxed fragments, in the DFT code (2 atoms): 6 s on 4 vCPUs (AMD EPYC)."]}